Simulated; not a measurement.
{"formula": "Zn4SeS3", "space_group": "P-43m", "property": "a dopant's or impurity's charge states, levels and formation energy", "of": {"defect": "Sb on Se's site"}, "series": ["Guests on Se's site in Zn4SeS3 (P-43m)", "Sb on Se's site in different crystals"], "results": {"r²SCAN": {"method": {"name": "r²SCAN supercell at one k-point, searched from several starting structures in PBEsol, corrected for its size, and set against HSE06's band edges, with the energies of the states that are stable or nearly so from a larger supercell of 96 atoms", "program": "VASP 6.6.1 for the supercells and the alignment of the band edges, and our DFT code for the host's permittivities, gap in HSE06 and competing phases, with our own scripts for the search, the relaxations and the size correction", "known_error": "As it's run here, 23 levels of single acceptors were 0.20 eV from measured ones on average, or 48% of their mean depth, and mostly too deep. It gave no value for 1 more, which may be the harder ones. The tests of the method as it's run here weren't blind: the calculation, and our rules for which values count, were refined after results on those cases had been seen, though nothing was fitted to them. With earlier builds and no larger supercell, a blind test missed our pass mark on 15 acceptors, whose depths were 0.20 eV from measured ones on average (75% of the mean depth), and mostly too large. Localised holes have come out as much as 0.8 eV too deep, which for Zn in Ga₂O₃ was 108% of the measured depth. Formation energies were checked only for 8 interstitial 3d metals in Si, and were 0.43 eV (16%) from measured ones on average, and mostly too low.", "formation_energies": "They are VASP's, all shifted by under 0.01 eV, which is our DFT code's difference from it on single points at a charge of −1, each with its own elements. That is because VASP's PAW files here are lighter."}, "values": {"host_band_gap_in_HSE06_eV": 3.03, "stable_charges": [5, 1, 0, -1], "further_charges_may_be_stable": true, "transition_levels": [{"charges": "+5/+1", "above_valence_band_eV": 0.03, "below_conduction_band_eV": 3.0}, {"charges": "+1/0", "above_valence_band_eV": null, "below_conduction_band_eV": null}, {"charges": "0/-1", "rests_on": "the carrier's orbital in the distorted cell without it, which avoids self-interaction", "above_valence_band_eV": 1.41, "below_conduction_band_eV": 1.62, "kind": "hole localised at the defect"}], "formation_energy_with_fermi_level_at_valence_band_top_eV": {"+5": 0.75, "+4": 0.96, "+3": 1.08, "+2": 0.93, "+1": 0.89, "0": 1.56, "-1": 2.97}, "formation_energy_with_fermi_level_in_mid_gap_eV": 1.46, "growth_for_these_energies": {"favours_the_defect": "most", "chemical_potentials_from_elements_at_0_K_eV": {"Sb": -0.15, "Se": -1.7}, "in_equilibrium_with": ["the phases into which the crystal would decompose, in its place", "elemental Zn", "solid ZnSb₂ (structure by analogy)", "solid ZnSe from the Materials Project"]}, "unpaired_electrons": {"+5": 0, "+1": 2, "0": 1, "-1": 0}}, "bader_charges": {"method": "Bader's partition of r²SCAN's density in our DFT code, on VASP's structures and spins, in units of e. They are usually much smaller than formal charges.", "by_the_cell's_charge": {"+5": {"guest": 1.29, "atom_that_it_replaces": -0.84, "nearest_neighbours": [{"element": "S", "count": 3, "mean_charge": -0.86, "in_the_perfect_crystal": -0.97}]}, "+1": {"guest": -0.14, "atom_that_it_replaces": -0.84, "nearest_neighbours": [{"element": "Zn", "count": 4, "mean_charge": 0.83, "in_the_perfect_crystal": 0.93}]}, "−1": {"guest": -0.56, "atom_that_it_replaces": -0.84, "nearest_neighbours": [{"element": "Zn", "count": 4, "mean_charge": 0.74, "in_the_perfect_crystal": 0.93}]}}}, "second_code": {"method": "Our DFT code repeated the stable states in r²SCAN as single points on VASP's structures and spins, with its own PAW files and its own energies of the elements. It then searched each for a lower electronic state, with the spin free and the atoms held. The structures, the band edges, any change in a larger supercell and any hydrogen-like estimate are taken from the first calculation, so those aren't checked. For a localised carrier only the closed shell at its structure was repeated, since its energy is taken from that.", "levels_above_valence_band": {"(+5/+1)": {"VASP_eV": 0.03, "dft_eV": 0.06, "difference_as_percent_of_the_gap": 0.7}, "(0/−1)": {"VASP_eV": 1.41, "dft_eV": 1.4, "difference_as_percent_of_the_gap": -0.3}}, "formation_energy_from_the_elements_in_mid_gap": {"VASP_eV": 3.01, "dft_eV": 3.01, "difference_as_percent": 0.0}, "search_by_charge": {"+5": "It found no state more than 0.05 eV lower.", "+1": "It found no state more than 0.05 eV lower.", "−1": "It found no state more than 0.05 eV lower."}}}, "HSE06": {"method": {"name": "HSE06 supercell at one k-point, with the atoms relaxed from where r²SCAN left them after a search in PBEsol, and corrected for its size, with r²SCAN's changes of energy in a larger supercell of 96 atoms", "program": "Our DFT code, after the semilocal runs in VASP 6.6.1, with our own scripts for the search, the relaxations and the size correction", "known_error": "As it's run here, 22 levels of single acceptors were 0.12 eV from measured ones on average, or 29% of their mean depth. It gave no value for 2 more, which may be the harder ones. The tests of the method as it's run here weren't blind: the calculation, and our rules for which values count, were refined after results on those cases had been seen, though nothing was fitted to them. It usually binds a localised hole less deeply than the study in r²SCAN does."}, "values": {"host_band_gap_eV": 3.03, "stable_charges": [5, 1, 0, -1], "further_charges_may_be_stable": true, "transition_levels": [{"charges": "+5/+1", "above_valence_band_eV": 0.15, "below_conduction_band_eV": 2.89}, {"charges": "+1/0", "above_valence_band_eV": 0.67, "below_conduction_band_eV": 2.37}, {"charges": "0/-1", "above_valence_band_eV": 1.33, "below_conduction_band_eV": 1.7}]}}, "DD-RSH-CAM": {"method": {"name": "DD-RSH-CAM supercell at one k-point, with the atoms relaxed from where r²SCAN left them after a search in PBEsol, and corrected for its size, with r²SCAN's changes of energy in a larger supercell of 96 atoms", "program": "Our DFT code, after the semilocal runs in VASP 6.6.1, with our own scripts for the search, the relaxations and the size correction", "known_error": "As it's run here, 20 levels of single acceptors were 0.53 eV from measured ones on average, or 122% of their mean depth, and mostly too deep. We count that as a miss. It gave no value for 4 more, which may be the harder ones. The tests of the method as it's run here weren't blind: the calculation, and our rules for which values count, were refined after results on those cases had been seen, though nothing was fitted to them. Localised holes have come out over 1 eV too deep, which for Li in MgO is over 150% of the measured depth."}, "values": {"host_band_gap_eV": 3.71, "stable_charges": [5, 1, 0, -1], "further_charges_may_be_stable": true, "transition_levels": [{"charges": "+5/+1", "above_valence_band_eV": 0.56, "below_conduction_band_eV": 3.15}, {"charges": "+1/0", "above_valence_band_eV": 1.05, "below_conduction_band_eV": 2.65}, {"charges": "0/-1", "above_valence_band_eV": 1.75, "below_conduction_band_eV": 1.95}], "capture_of_a_carrier": {"charge_before": 0, "captures": "electron", "zero_phonon_line_eV": 1.95, "relaxation_energy_eV": 0.45, "mean_phonon_energy_meV": 28, "huang_rhys_factor": 16.3, "classical_barrier_to_nonradiative_capture_eV": 1.25, "emission_peak_if_radiative_eV": 1.5, "emission_width_at_300_K_eV": 0.38}}}}, "formation_energy_from_the_elements_in_mid_gap": {"about": "The guest comes from its element at 0 K, and any atom that it replaces returns to its own, so no compound limits their chemical potentials. The Fermi level is in the middle of HSE06's gap, and each method has its own lowest charge there. The elements have r²SCAN's structures and magnetic orders in each method, but for weak moments and moves worth under 0.05 eV, and any change that r²SCAN found in a larger supercell is added in each. Unless it's noted otherwise, the r²SCAN and rev-vdW-DF2 values are VASP's, shifted by our DFT code's difference from it on single points in r²SCAN. The HSE06 value comes from the same code and supercells as its levels, with no dispersion forces. The rev-vdW-DF2 value comes from single points in VASP on r²SCAN's structures and spins, at each charge within 0.5 eV of the lowest in r²SCAN. HSE06's and rev-vdW-DF2's formation energies haven't been checked against measurements.", "r²SCAN": {"program": "VASP, shifted towards our DFT code", "charge": -1, "energy_eV": 3.01}, "HSE06": {"program": "our DFT code", "charge": -1, "energy_eV": 3.17, "by_charge_with_fermi_level_at_valence_band_top_eV": {"+5": 2.09, "+1": 2.68, "0": 3.35, "−1": 4.68}}, "rev-vdW-DF2": {"program": "VASP, shifted towards our DFT code", "charge": -1, "energy_eV": 2.85}, "agreement": {"on_the_sign": "they agree", "spread_eV": 0.32, "spread_as_percent_of_the_mean_size": 11}}, "explaining_quantities": {"about": "These are for the first supercell, and the charges that came out stable, except those whose energy is only an estimate. Each functional relaxes from the last one's structure, and stops once it's predicted to gain under 8 meV more (16 in r²SCAN, after its first step), so distances may be a few hundredths of an Å off its own minimum, or still the last one's. One k-point can split bonds that should be equal, by as much as 6% for a soft centre in a narrow gap, and so a splitting of that size doesn't show a real distortion. A guest's move off its site may be false too. Orbitals are Kohn–Sham ones at the supercell's one k-point, which misses the band edges, and count from that functional's own valence-band top with no correction for the cell's charge, so they aren't transition levels. The nearest atoms needn't all be bonded.", "host_band_edges_on_r²SCAN's_structure_with_the_mean_potentials_aligned": {"r²SCAN": {"valence_band_top_eV": 0.0, "conduction_band_bottom_eV": 2.4}, "HSE06": {"valence_band_top_eV": -0.42, "conduction_band_bottom_eV": 2.62}}, "host_static_permittivity_in_r²SCAN_principal_values": [8.8, 8.8, 8.8], "r²SCAN": {"moments_and_shares": "within VASP's atomic spheres", "nearest_atoms_of_the_replaced_atom_Å": {"Zn": [2.42, 2.42, 2.42, 2.42]}, "by_charge": {"+5": {"nearest_atoms_Å": {"S": [2.46, 2.51, 2.52], "Zn": [3.25]}, "guest_off_its_site_Å": 1.9, "largest_move_of_a_host_atom_Å": 2.8, "the_cell's_moment_μB": 0, "highest_filled_orbital": {"eV": -0.49, "percent_on_the_guest": 0}, "lowest_empty_orbital": {"eV": 2.1, "percent_on_the_guest": 45}}, "+1": {"no_atom_moved_in_this_functional": true, "nearest_atoms_Å": {"Zn": [2.58, 2.59, 2.66, 2.67]}, "guest_off_its_site_Å": 0.01, "largest_move_of_a_host_atom_Å": 0.25, "the_cell's_moment_μB": 2, "moment_on_the_guest_μB": 0.51, "highest_filled_orbital": {"eV": 0.03, "percent_on_the_guest": 30}, "lowest_empty_orbital": {"eV": 0.58, "percent_on_the_guest": 36}}, "0": {"nearest_atoms_Å": {"Zn": [2.51, 2.52, 2.58, 2.59]}, "guest_off_its_site_Å": 0.04, "largest_move_of_a_host_atom_Å": 0.18, "percent_of_the_trapped_carrier_on_the_guest": 37}, "-1": {"no_atom_moved_in_this_functional": true, "nearest_atoms_Å": {"Zn": [2.48, 2.48, 2.48, 2.48]}, "guest_off_its_site_Å": 0.0, "largest_move_of_a_host_atom_Å": 0.07, "the_cell's_moment_μB": 0, "highest_filled_orbital": {"eV": 0.65, "percent_on_the_guest": 32}, "lowest_empty_orbital": {"eV": 3.79, "percent_on_the_guest": 0}}}}, "HSE06": {"moments_and_shares": "Hirshfeld's and Voronoi's, in our DFT code", "nearest_atoms_of_the_replaced_atom_Å": {"Zn": [2.42, 2.42, 2.42, 2.42]}, "by_charge": {"+5": {"nearest_atoms_Å": {"S": [2.45, 2.49, 2.5], "Zn": [3.23]}, "guest_off_its_site_Å": 1.91, "largest_move_of_a_host_atom_Å": 2.8, "the_cell's_moment_μB": 0, "highest_filled_orbital": {"eV": -0.51, "percent_on_the_guest": 0}, "lowest_empty_orbital": {"eV": 2.84, "percent_on_the_guest": 41}}, "+1": {"nearest_atoms_Å": {"Zn": [2.61, 2.63, 2.73, 2.74]}, "guest_off_its_site_Å": 0.05, "largest_move_of_a_host_atom_Å": 0.3, "the_cell's_moment_μB": 2, "moment_on_the_guest_μB": 1.01, "highest_filled_orbital": {"eV": 0.22, "percent_on_the_guest": 37}, "lowest_empty_orbital": {"eV": 1.32, "percent_on_the_guest": 43}}, "0": {"nearest_atoms_Å": {"Zn": [2.52, 2.53, 2.6, 2.62]}, "guest_off_its_site_Å": 0.05, "largest_move_of_a_host_atom_Å": 0.2, "the_cell's_moment_μB": 1, "moment_on_the_guest_μB": 0.48, "highest_filled_orbital": {"eV": 0.48, "percent_on_the_guest": 36}, "lowest_empty_orbital": {"eV": 1.51, "percent_on_the_guest": 40}}, "-1": {"no_atom_moved_in_this_functional": true, "nearest_atoms_Å": {"Zn": [2.48, 2.48, 2.48, 2.48]}, "guest_off_its_site_Å": 0.0, "largest_move_of_a_host_atom_Å": 0.07, "the_cell's_moment_μB": 0, "highest_filled_orbital": {"eV": 0.76, "percent_on_the_guest": 35}, "lowest_empty_orbital": {"eV": 4.46, "percent_on_the_guest": 0}}}}, "DD-RSH-CAM": {"moments_and_shares": "Hirshfeld's and Voronoi's, in our DFT code", "nearest_atoms_of_the_replaced_atom_Å": {"Zn": [2.42, 2.42, 2.42, 2.42]}, "by_charge": {"+5": {"nearest_atoms_Å": {"S": [2.44, 2.49, 2.5], "Zn": [3.23]}, "guest_off_its_site_Å": 1.93, "largest_move_of_a_host_atom_Å": 2.79, "the_cell's_moment_μB": 0, "highest_filled_orbital": {"eV": -0.49, "percent_on_the_guest": 0}, "lowest_empty_orbital": {"eV": 3.38, "percent_on_the_guest": 41}}, "+1": {"nearest_atoms_Å": {"Zn": [2.61, 2.63, 2.73, 2.75]}, "guest_off_its_site_Å": 0.05, "largest_move_of_a_host_atom_Å": 0.31, "the_cell's_moment_μB": 2, "moment_on_the_guest_μB": 1.05, "highest_filled_orbital": {"eV": 0.33, "percent_on_the_guest": 39}, "lowest_empty_orbital": {"eV": 1.9, "percent_on_the_guest": 45}}, "0": {"nearest_atoms_Å": {"Zn": [2.55, 2.55, 2.58, 2.59]}, "guest_off_its_site_Å": 0.03, "largest_move_of_a_host_atom_Å": 0.2, "the_cell's_moment_μB": 1, "moment_on_the_guest_μB": 0.5, "highest_filled_orbital": {"eV": 0.61, "percent_on_the_guest": 38}, "lowest_empty_orbital": {"eV": 2.1, "percent_on_the_guest": 42}}, "-1": {"nearest_atoms_Å": {"Zn": [2.5, 2.5, 2.5, 2.5]}, "guest_off_its_site_Å": 0.01, "largest_move_of_a_host_atom_Å": 0.09, "the_cell's_moment_μB": 0, "highest_filled_orbital": {"eV": 0.95, "percent_on_the_guest": 37}, "lowest_empty_orbital": {"eV": 5.09, "percent_on_the_guest": 0}}}}}, "structure": {"host": {"relaxed_in": "r²SCAN", "relaxed_by": "our DFT code", "cell": {"a": 5.459}, "sites": [["Zn", "4e", 0.2564, 0.2564, 0.2564], ["Se", "1a", 0, 0, 0], ["S", "3c", 0, 0.5, 0.5]], "starting_structure": "an ordered model of a disordered alloy, made by putting other elements into a structure from the Materials Project or the Crystallography Open Database and relaxing it with the learned potential PET-OMat"}, "defect_in_r²SCAN": {"supercell_vectors_Å": [[-5.459, -5.459, 5.459], [-5.459, 5.459, 5.459], [-5.459, 0.0, -10.918]], "the_16_nearest_atoms_from_the_guest_by_charge_Å": {"+5": [["S", -1.59, 1.59, 0.99], ["S", -1.52, -1.06, -1.69], ["S", 1.07, 1.51, -1.72], ["Zn", -0.27, 0.21, -3.23], ["Zn", -0.18, 2.96, 2.4], ["Zn", -2.97, 0.21, 2.43], ["Zn", 2.81, 0.5, 2.59], ["Zn", -0.42, -2.79, 2.66], ["Zn", 2.86, -2.8, -0.64], ["Zn", -2.84, 2.83, -0.62], ["Zn", 2.68, 3.04, -0.32], ["Zn", -3.05, -2.68, -0.32], ["S", 1.12, 1.54, 3.68], ["S", -1.54, -1.12, 3.68], ["Zn", 2.72, 0.18, -3.14], ["Zn", -0.17, -2.72, -3.15]], "+1": [["Zn", 1.58, -1.41, -1.47], ["Zn", -1.58, -1.42, 1.48], ["Zn", -1.6, 1.52, -1.48], ["Zn", 1.6, 1.52, 1.5], ["S", 0.0, -2.68, -2.69], ["S", 0.01, -2.68, 2.69], ["S", -0.01, 2.72, -2.7], ["S", 0.02, 2.72, 2.71], ["S", -2.77, -0.01, -2.74], ["S", -2.78, -2.74, 0.0], ["S", 2.78, -0.01, 2.75], ["S", 2.79, -2.74, 0.0], ["S", 2.78, 2.78, -0.03], ["S", -2.79, 2.78, 0.03], ["S", -2.8, 0.03, 2.78], ["S", 2.81, 0.03, -2.78]], "0": [["Zn", 1.44, -1.42, -1.49], ["Zn", 1.44, 1.41, 1.51], ["Zn", -1.6, 1.39, -1.47], ["Zn", -1.59, -1.42, 1.47], ["S", -0.05, 2.7, -2.7], ["S", -0.03, -2.71, 2.7], ["S", 2.72, 2.73, 0.01], ["S", 2.73, -2.74, -0.02], ["S", -0.04, -2.76, -2.76], ["S", -0.01, 2.76, 2.77], ["S", 2.77, 0.0, -2.78], ["S", -2.8, 2.75, 0.0], ["S", 2.76, -0.01, 2.79], ["S", -2.8, -2.75, -0.01], ["S", -2.83, 0.01, 2.78], ["S", -2.84, -0.03, -2.8]], "-1": [["Zn", 1.43, -1.45, -1.43], ["Zn", -1.43, -1.44, 1.43], ["Zn", -1.43, 1.44, -1.43], ["Zn", 1.43, 1.44, 1.43], ["S", 2.76, -0.01, -2.75], ["S", -2.76, -0.01, 2.75], ["S", 2.77, 0.01, 2.77], ["S", -2.77, 0.01, -2.77], ["S", -2.77, 2.77, -0.01], ["S", 2.77, 2.77, 0.01], ["S", -0.01, 2.78, -2.77], ["S", 0.01, 2.78, 2.77], ["S", 2.77, -2.78, 0.0], ["S", -2.77, -2.78, 0.0], ["S", 0.0, -2.78, -2.77], ["S", 0.0, -2.78, 2.77]]}}}, "notes": {"on all the methods": ["Charges from +5 to −1 were calculated, in a supercell of 48 atoms whose images lie 9.5 Å apart. There, at one mean-value k-point, away from Γ, VASP relaxed 109 defect structures with PBEsol, and then, with r²SCAN, the best at each charge that the defect held. A relaxation stops, often at its first step in the second functional, once it is predicted to gain under 4 meV more in the first or 8 meV in the second (16 after its first step), and that gain is counted. One that runs out of steps may have up to 50 meV left. The size correction (after Kumagai and Oba) uses a static permittivity of 8.8. Of the structures in PBEsol, 64 began from random distortions, at charges of +4, +3, +2, +1, 0 and −1. Where PBEsol left other forms near the best there, the lowest few were relaxed in r²SCAN too. Last, ten in PBEsol began from the best structure of a nearby charge. That stage, with its finds carried to nearby charges, lowered the first supercell's own state by 1.40 eV at +5 and 0.53 eV at +4. Since the first supercell's size can decide between close structures, one more of them, at a charge of +3, was relaxed in r²SCAN in a larger one too. No clearly lower state came of that.", "No charge more positive than +5 was calculated, though it may reach one, so a level may be missing, and the formation energy too high.", "Only the nearest neighbours are listed, so longer bonds may be left out.", "Every value leaves out spin–orbit coupling, which in r²SCAN narrows the host's gap by 0.05 eV (2%).", "The host was relaxed with its symmetry kept. On a coarser k-mesh that both codes took, VASP's gap with the supercell's PAW files differs from our DFT code's in HSE06 by −0.020 eV (−0.7%), and in DD-RSH-CAM by −0.018 eV (−0.5%).", "DD-RSH-CAM's share of exact exchange comes from the electronic permittivity in r²SCAN, and wasn't made self-consistent. Fitted to the screening in the random-phase approximation on r²SCAN's bands, its inverse range is 1.28 Å⁻¹.", "The search can still miss a lower structure. In 91 settled defects of a random sample, twelve further random starting structures at each charge that they held lowered the least energy at some Fermi level by over 0.1 eV in 11, in r²SCAN's first supercell. The median of those falls was 0.4 eV (17% of the gap), and the largest 1.9 eV. Counting unstable charges too, 27 of 424 states fell by over 0.1 eV. This record's values include no such further random structures.", "To scale any error here, 0.1 eV is 3.3% of this crystal's gap in HSE06. The tests and other runs of ours that the methods' notes cite mostly used earlier builds of the programs."], "on r²SCAN": ["Aligned by the mean electrostatic potential, HSE06's valence-band top lies 0.42 eV below r²SCAN's, and its conduction-band bottom 0.22 eV above r²SCAN's, whose gap is 2.40 eV with the supercell's settings. Unless it is said below, a deep level stays put while those edges move, so its depth changes by that edge's shift.", "With r²SCAN, VASP also relaxed the states that are stable or nearly so in a larger supercell, of 96 atoms whose images lie 13.4 Å apart, and corrected them likewise. That changed their energies by +0.54 eV at +5, +0.42 eV at +4, +0.31 eV at +3, +0.15 eV at +2, −0.08 eV at +1, −0.02 eV at 0, −0.07 eV at 0 with the hole trapped and 0.00 eV at −1. The results include those changes, while the structures and the relaxation that follows a capture are the first cell's. Any other charge takes the change of the nearest one that was repeated without a trapped carrier. Counting from the valence-band top, the first cell alone gave (+5/+1) at 0.19 eV; (+1/0) unsettled at 0.67 eV; (0/−1) at 1.34 eV. A still larger cell might move (+5/+1) by up to as much again, either way.", "The level (+5/+1) takes more than one electron at once (negative U), and there the charge +4 lies 0.18 eV higher, +3 lies 0.26 eV higher and +2 lies 0.08 eV higher. The level (+1/0) isn't settled, since if the localised hole comes out too deep, it comes out too near the valence band. The crossing (+1/−1) doesn't depend on that, and lies 1.04 eV above the valence-band top. At the level (0/−1) the hole is localised on a single Sb (one with 4 Zn neighbours). Its energy is taken from the orbital that it empties, in the distorted cell with that orbital filled, since r²SCAN would spread it out, and moves with the valence-band top from r²SCAN to HSE06.", "At a charge of −1, it has 4 Zn at 2.48 Å, where Se had 4 Zn at 2.42 Å. At a charge of +1, with two unpaired electrons and 43% of the atoms' spin on one Sb, it has 4 Zn at 2.58 to 2.67 Å, where Se had 4 Zn at 2.42 Å. At a charge of +5, it has 3 S at 2.46 to 2.52 Å, where Se had 4 Zn at 2.42 Å (of which 4 Zn are now 3.25 to 4.05 Å away), and lies 1.9 Å off the site, and one Zn atom has moved 2.8 Å away from the defect's site. At a charge of 0 the defect has the localised hole. 37% of its orbital is on one Sb, with 21% in all on two Zn and 6% on one S nearby. The Sb's 4 bonds to Zn, of 2.48 Å, lengthen by between 0.03 and 0.11 Å.", "At a charge of +3 it or the atoms near it can rearrange, but the best such structure that was found misses being stable by 0.26 eV where it comes nearest: it has 2 S at 2.54 to 2.58 Å and 3 Zn at 2.63 to 2.91 Å, where Se had 4 Zn at 2.42 Å (of which 1 Zn is now 3.95 Å away), and lies 1.2 Å off the site.", "These energies put the crystal 8 meV per atom above its competing phases of other formulas, which is within the functional's error, so it is taken as level with them, which narrows the chemical potentials' range or fixes them.", "The following capture's numbers are only for information, and aren't settled, since the carrier is loosely trapped, and in an earlier test in GaN such a one's emission came out 0.8 eV too low, or 23% of its gap. At a charge of 0 the defect can capture an electron from the conduction-band bottom, which frees 1.62 eV. The atoms then move, by 2.6 amu^½ Å in mass-weighted distance, and give 0.38 eV to phonons, so the emission peaks at 1.24 eV. Of that relaxation, 0.12 eV is the correction for the cell's size, mostly for the ions' polarisation beyond it. The motion and its forces are only those within the cell. By the forces that set off that motion, the phonons' mean energy is 28 meV, and so the Huang–Rhys factor is 14. That makes the band 0.24 eV wide at half its height in the cold, and 0.35 eV at 300 K. The two states' parabolas cross 1.0 eV up, which is the classical barrier to capture without light. Any error in HSE06's gap passes into these energies.", "That near the valence-band top, and at so high a charge, (+5/+1) may not lie in the gap at all, given the error of the correction for the cell's size. At a charge of +5 the correction for the cell's size is 4.3 eV. It takes the charge as a point, and hasn't been tested here at so high a charge, so what rests on that state is less sure than usual.", "These numbers aren't settled, and are only for information. Counted from the valence-band top, the runs put the level (+1/0) at 0.68 eV.", "With the Fermi level less than 0.06 eV below the conduction-band bottom its energy is below zero, so it would form until it had pushed the Fermi level back.", "The size correction reaches 4.3 eV in the first supercell, so the energy at a charge of +5, +4 and +3 is less sure. The level (+5/+1) lies inside r²SCAN's own valence band, and would leave the gap if it moved with that edge to HSE06's. In GaN, two holes that spread as far over their neighbours as this one still came out about 0.2 eV too deep, or 6% of its gap, in the larger supercell. HSE06 often makes so wide a gap too narrow, by a few tenths of an eV or, in the widest, by over 2 eV, so levels may lie further from one edge or both than is given, and one just inside the true gap may be missed. The edges' error also passes into the formation energies of charged states, and of those with a shallow or localised carrier.", "The chemical potentials rest on energies at 0 K in r²SCAN, by our DFT code, of the elements, the host and any competing phases, each relaxed within its symmetry and searched for lower magnetic states in small cells. Those phases were picked from lists of known and predicted crystals by earlier calculations and learned potentials' estimates, so one may have been missed. Unmeasured cells that seem to be only the host with a little of the guest weren't counted."], "on HSE06": ["Our DFT code then relaxed the perfect cell and ten of the defect's structures in HSE06, on the same lattice. The perfect cell's atoms hardly moved. The valence-band top and the gap of 3.03 eV are HSE06's by our DFT code for the crystal's own cell, whose atoms were relaxed likewise, but on a k-mesh and with its symmetry kept. That hardly changed the gap.", "At each structure's end our DFT code searched for a lower electronic state, with the net spin free. The atoms were held in that search, so it can miss a state that is lower only once they have moved. For the states that count it found none more than 0.03 eV lower.", "With r²SCAN, VASP also relaxed the states that are stable or nearly so in a larger supercell, of 96 atoms whose images lie 13.4 Å apart, and corrected them likewise. That changed their energies by +0.54 eV at +5, +0.42 eV at +4, +0.31 eV at +3, +0.15 eV at +2, −0.08 eV at +1, −0.07 eV at 0 and 0.00 eV at −1. HSE06 wasn't run in that cell, and its energies at those charges are given the same changes. A still larger cell might move a level by up to as much again, either way. Any other charge takes the change of the nearest one that was repeated without a trapped carrier. Where its own hole is spread and not trapped, that state takes the change of the one without it.", "As the Fermi level rises through the gap, the defect's charge goes from +5 to +1, then 0, then −1. (+5/+1) lies 0.15 eV above the valence-band top and 2.89 eV below the conduction-band bottom. It takes more than one electron at once (negative U), and there the charge +4 lies 0.14 eV higher, +3 lies 0.18 eV higher and +2 lies 0.03 eV higher. (+1/0) lies 0.67 eV above the valence-band top and 2.37 eV below the conduction-band bottom. (0/−1) lies 1.33 eV above the valence-band top and 1.70 eV below the conduction-band bottom.", "Counting from the valence-band top, the study from r²SCAN's energies, in the same gap, has (+5/+1) at 0.03 eV; (+1/0) unsettled at 0.68 eV; (0/−1) at 1.41 eV. That study's energy at a charge of 0 isn't plain r²SCAN's, whose self-interaction tends to spread a carrier. The trapped hole's energy is taken from its orbital, as calculated in the same structure without that carrier.", "At a charge of −1, it has 4 Zn at 2.48 Å, where Se had 4 Zn at 2.42 Å. At a charge of 0, with one unpaired electron and 48% of the atoms' spin on one Sb, it has 4 Zn at 2.52 to 2.62 Å, where Se had 4 Zn at 2.42 Å. At a charge of +1, with two unpaired electrons and 51% of the atoms' spin on one Sb, it has 4 Zn at 2.61 to 2.74 Å, where Se had 4 Zn at 2.42 Å. At a charge of +5, it has 3 S at 2.45 to 2.50 Å, where Se had 4 Zn at 2.42 Å (of which 4 Zn are now 3.23 to 4.04 Å away), and lies 1.9 Å off the site, and one Zn atom has moved 2.8 Å away from the defect's site.", "At a charge of +3 it can rearrange, but the best such structure that was found misses being stable by 0.18 eV where it comes nearest: it has 2 S at 2.52 Å and 3 Zn at 2.65 to 2.93 Å, where Se had 4 Zn at 2.42 Å (of which 1 Zn is now 3.96 Å away), and lies 1.2 Å off the site.", "The defect's own relaxation in HSE06 gained 0.01 eV at +5, 0.03 eV at +4, 0.02 eV at +3, 0.01 eV at +2, 0.03 eV at +1, 0.01 eV at 0 and 0.00 eV at −1. With self-interaction taken out, the study in r²SCAN traps a hole 1.41 eV from the valence-band top, at a charge of 0. Methods can differ by half an eV or more on such a carrier, even on one structure.", "At a charge of 0 the defect can capture an electron from the conduction-band bottom, which frees 1.70 eV. Of that relaxation, 0.13 eV is the correction for the cell's size, mostly for the ions' polarisation beyond it. The motion and its forces are only those within the cell. By the forces that set off that motion, the phonons' mean energy is 28 meV, and so the Huang–Rhys factor is 17. That makes the band 0.27 eV wide at half its height in the cold, and 0.39 eV at 300 K. The two states' parabolas cross 0.79 eV up, which is the classical barrier to capture without light. Any error in HSE06's gap passes into these energies. Stiff modes rule the phonons' mean energy, so the Huang–Rhys factor is a lower bound. This hybrid's light, as it's calculated here, wasn't checked against measurement.", "That near the valence-band top, and at so high a charge, (+5/+1) may not lie in the gap at all, given the error of the correction for the cell's size. At a charge of +5 the correction for the cell's size is 3.9 eV. It takes the charge as a point, and hasn't been tested here at so high a charge, so what rests on that state is less sure than usual.", "HSE06 often makes so wide a gap too narrow, by a few tenths of an eV or, in the widest, by over 2 eV, so levels may lie further from one edge or both than is given, and one just inside the true gap may be missed."], "on DD-RSH-CAM": ["Our DFT code then relaxed the perfect cell and ten of the defect's structures in DD-RSH-CAM, on the same lattice. The perfect cell's atoms hardly moved. The valence-band top and the gap of 3.71 eV are DD-RSH-CAM's by our DFT code for the crystal's own cell, whose atoms were relaxed likewise, but on a k-mesh and with its symmetry kept. That widened the gap by 0.01 eV. DD-RSH-CAM's share of exact exchange falls from 100% at short range to 18% at long range, which is the inverse of the crystal's electronic permittivity, and is half way between at 0.4 Å.", "At each structure's end our DFT code searched for a lower electronic state, with the net spin free. The atoms were held in that search, so it can miss a state that is lower only once they have moved. For the states that count it found none more than 0.03 eV lower.", "With r²SCAN, VASP also relaxed the states that are stable or nearly so in a larger supercell, of 96 atoms whose images lie 13.4 Å apart, and corrected them likewise. That changed their energies by +0.54 eV at +5, +0.42 eV at +4, +0.31 eV at +3, +0.15 eV at +2, −0.08 eV at +1, −0.07 eV at 0 and 0.00 eV at −1. DD-RSH-CAM wasn't run in that cell, and its energies at those charges are given the same changes. A still larger cell might move a level by up to as much again, either way. Any other charge takes the change of the nearest one that was repeated without a trapped carrier. Where its own hole is spread and not trapped, that state takes the change of the one without it.", "As the Fermi level rises through the gap, the defect's charge goes from +5 to +1, then 0, then −1. (+5/+1) lies 0.56 eV above the valence-band top and 3.15 eV below the conduction-band bottom. It takes more than one electron at once (negative U), and there the charge +4 lies 0.05 eV higher, +3 lies 0.25 eV higher and +2 lies 0.10 eV higher. (+1/0) lies 1.05 eV above the valence-band top and 2.65 eV below the conduction-band bottom. (0/−1) lies 1.75 eV above the valence-band top and 1.95 eV below the conduction-band bottom.", "Counting from the valence-band top, the study from r²SCAN's energies, in HSE06's gap of 3.0 eV, has (+5/+1) at 0.03 eV; (+1/0) unsettled at 0.68 eV; (0/−1) at 1.41 eV. That puts (+5/+1) 3.00 eV and (0/−1) 1.62 eV below HSE06's conduction-band bottom. That study's energy at a charge of 0 isn't plain r²SCAN's, whose self-interaction tends to spread a carrier. The trapped hole's energy is taken from its orbital, as calculated in the same structure without that carrier.", "At a charge of −1, it has 4 Zn at 2.50 Å, where Se had 4 Zn at 2.42 Å. At a charge of 0, with one unpaired electron and 50% of the atoms' spin on one Sb, it has 4 Zn at 2.55 to 2.59 Å, where Se had 4 Zn at 2.42 Å. At a charge of +1, with two unpaired electrons and 53% of the atoms' spin on one Sb, it has 4 Zn at 2.61 to 2.75 Å, where Se had 4 Zn at 2.42 Å. At a charge of +5, it has 3 S at 2.44 to 2.50 Å, where Se had 4 Zn at 2.42 Å (of which 4 Zn are now 3.23 to 4.03 Å away), and lies 1.9 Å off the site, and one Zn atom has moved 2.8 Å away from the defect's site.", "At a charge of +3 it can rearrange, but the best such structure that was found misses being stable by 0.25 eV where it comes nearest: it has 2 S at 2.51 Å and 3 Zn at 2.67 to 2.94 Å, where Se had 4 Zn at 2.42 Å (of which 1 Zn is now 3.92 Å away), and lies 1.2 Å off the site.", "The defect's own relaxation in DD-RSH-CAM gained 0.04 eV at +5, 0.05 eV at +4, 0.05 eV at +3, 0.04 eV at +2, 0.05 eV at +1, 0.02 eV at 0 and 0.00 eV at −1. With self-interaction taken out, the study in r²SCAN traps a hole 1.41 eV from the valence-band top, at a charge of 0. Methods can differ by half an eV or more on such a carrier, even on one structure.", "At a charge of 0 the defect can capture an electron from the conduction-band bottom, which frees 1.95 eV. The atoms then move, by 3.3 amu^½ Å in mass-weighted distance, and give 0.45 eV to phonons, so the emission peaks at 1.50 eV. Of that relaxation, 0.13 eV is the correction for the cell's size, mostly for the ions' polarisation beyond it. The motion and its forces are only those within the cell. By the forces that set off that motion, the phonons' mean energy is 28 meV, and so the Huang–Rhys factor is 16. That makes the band 0.26 eV wide at half its height in the cold, and 0.38 eV at 300 K. The two states' parabolas cross 1.2 eV up, which is the classical barrier to capture without light. Any error in DD-RSH-CAM's gap passes into these energies. Stiff modes rule the phonons' mean energy, so the Huang–Rhys factor is a lower bound. This hybrid's light, as it's calculated here, wasn't checked against measurement.", "At a charge of +5 the correction for the cell's size is 4.0 eV. It takes the charge as a point, and hasn't been tested here at so high a charge, so what rests on that state is less sure than usual."]}, "run_times": ["HSE06 single point, with a search for lower states, in our DFT code (48 atoms): 111 s on 8 vCPUs (AMD EPYC).", "HSE06 relaxation, with a search for lower states, in our DFT code (48 atoms): 55 s on 8 vCPUs (AMD EPYC).", "HSE06 band edges of the host in our DFT code (8 atoms): 5 s on 16 vCPUs (AMD EPYC).", "HSE06 relaxation of the host's own cell in our DFT code (8 atoms): 12 s on 8 vCPUs (AMD EPYC).", "HSE06 band edges of the host in our DFT code (8 atoms): 9 s on 8 vCPUs (AMD EPYC).", "HSE06 relaxation, with a search for lower states, in our DFT code (48 atoms): 18 s on one H100.", "HSE06 relaxation, with a search for lower states, in our DFT code, 9 runs (48 atoms): 11 to 26 s each on one H200.", "DD-RSH-CAM single point, with a search for lower states, in our DFT code (48 atoms): 128 s on 8 vCPUs (AMD EPYC).", "DD-RSH-CAM relaxation, with a search for lower states, in our DFT code (48 atoms): 63 s on 8 vCPUs (AMD EPYC).", "DD-RSH-CAM band edges of the host in our DFT code (8 atoms): 8 s on 16 vCPUs (AMD EPYC).", "DD-RSH-CAM relaxation of the host's own cell in our DFT code (8 atoms): 11 s on 8 vCPUs (AMD EPYC).", "DD-RSH-CAM band edges of the host in our DFT code (8 atoms): 12 s on 8 vCPUs (AMD EPYC).", "DD-RSH-CAM relaxation, with a search for lower states, in our DFT code, 9 runs (48 atoms): 18 to 35 s each on one H200.", "DD-RSH-CAM relaxation, with a search for lower states, in our DFT code (48 atoms): 25 s on one H100.", "HSE06 single point, with a search for lower states, in our DFT code (48 atoms): 9 s on one H200.", "DD-RSH-CAM single point, with a search for lower states, in our DFT code (48 atoms): 15 s on one H200.", "HSE06 single point of a reference in our DFT code, 2 runs (2 to 3 atoms): 17 to 18 s each on 8 vCPUs (AMD EPYC).", "r²SCAN single point, with a search for lower states, in our DFT code, 5 runs (48 atoms): 22 to 47 s each on 8 vCPUs (AMD EPYC).", "r²SCAN single point of a reference in our DFT code, 2 runs (2 to 3 atoms): 3 to 7 s each on 8 vCPUs (AMD EPYC)."]}